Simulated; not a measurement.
{"formula": "La3Ta2N5Se2", "space_group": "I4/mmm", "property": "surface energy and band edges", "of": {"face": "(1 0 3)", "termination": "half a plane of La, with Se at 0.38 Å beneath it as cut"}, "method": {"name": "r²SCAN on a slab, with HSE06 for the band edges that are marked so", "program": "dft", "known_error": "In our tests on ten faces, ionisation energies were on average 0.4 eV off in HSE06 and 0.8 in r²SCAN, and up to 1.1 and 1.7 too low (MgO), and seven faces' affinities 0.3 and 0.4 eV off on average, and up to 0.9 and 1.2; the surface energy is untested."}, "notes": ["The cut leaves half of one plane on each side, and a face that ends in a whole plane can have very different values.", "The cut breaks 14.4 La–N (2.68 to 2.96 Å), 7.2 La–Se (3.08 Å), 3.6 Ta–N (2.07 Å) and 3.6 Ta–Se (2.89 Å) bonds per nm², for the two new faces together.", "The slab is bare and stoichiometric. A learned potential (PET-OMat) chose its cut and starting positions, from which r²SCAN relaxed it, with its middle held. A reconstruction may have been missed.", "The remaining notes are on the crystal's structure and ground state.", "With spin–orbit coupling a gap in r²SCAN is usually too narrow, so it needn't be nearer the real one than the gap without."], "caution": "Some of these results are doubtful; see the notes after them.", "values": {"surface_energy_J_per_m2": 1.27, "ionisation_energy_eV": 4.74, "electron_affinity_eV": 4.26, "ionisation_energy_hse06_eV": 5.05, "electron_affinity_hse06_eV": 4.16, "gap_at_face_eV": 0.48, "tensile_surface_stress_averaged_over_directions_N_per_m": 2.2, "outer_atoms_move_out_from_slab_middle_A": {"La": -0.41}}, "structure": {"cell": {"a": 4.118, "c": 23.997}, "sites": [["La", "2a", 0, 0, 0], ["La", "4e", 0, 0, 0.1604], ["Ta", "4e", 0, 0, 0.4189], ["N", "2b", 0, 0, 0.5], ["N", "8g", 0, 0.5, 0.0886], ["Se", "4e", 0, 0, 0.2983]], "relaxed_in": "r²SCAN", "starting_structure": "a calculated one from the Alexandria database", "slab": {"atoms": 120, "thickness_A": 18.3, "surface_cell": {"a": 8.24, "b": 13.65, "gamma": 98.7}}}, "ground_state": {"method": "r²SCAN", "program": "dft", "energy_above_hull_meV_per_atom": 0, "magnetic_order": "none"}, "notes_on_the_results": {"notes": ["The surface stress isn't converged with thickness: a thinner slab gives 2.6 N/m.", "The values leave out spin–orbit coupling, which takes the crystal's gap from 0.48 to 0.33 eV, and can move both band edges.", "Another cut of this face, which the learned potential puts about as low or lower, wasn't calculated to the end or failed a check.", "The remaining notes are on the crystal's structure and ground state.", "In r²SCAN, a gap as narrow as this crystal's is often half the real one, or less."]}, "run_times": {"this_property": ["The learned potential PET-OMat, first guess at the structure, which DFT may not use (12 atoms): 8 s on 4 vCPUs (AMD EPYC).", "The learned potential PET-OMat, screening and relaxations of candidate slabs, 4 runs (at most 128 atoms): from 66 s (1 face) to 4.3 min (12 faces) on 16 vCPUs, summing to 9.5 min.", "r²SCAN relaxation in a fixed cell, 6 runs (cell with vacuum): from 53 s (48 atoms, 8 k-points, 6 steps) to 2.6 min (120 atoms, 6 k-points, 8 steps) on 16 vCPUs (AMD EPYC), summing to 9.3 min.", "r²SCAN single point, 17 runs: from 19 s (48 atoms, 6 k-points, cell with vacuum) to 4.3 min (60 atoms, 56 k-points, cell with vacuum) on 16 vCPUs (AMD EPYC), summing to 23 min.", "r²SCAN single point, 3 runs (12 atoms): from 30 s (180 k-points) to 42 s (210 k-points) on 4 vCPUs (AMD EPYC), summing to 1.9 min.", "r²SCAN single point with band energies, 3 runs (cell with vacuum): from 2.0 min (72 atoms, 15 k-points, bands at 22 k-points) to 4.3 min (120 atoms, 12 k-points, bands at 17 k-points) on 16 vCPUs (AMD EPYC), summing to 10 min.", "r²SCAN single point with band energies (12 atoms, 147 k-points, bands at 1 k-point): 13 s on 4 vCPUs (AMD EPYC).", "HSE06 single point with band energies (12 atoms, 147 k-points, bands at 3 k-points): 28 s on 16 vCPUs (AMD EPYC).", "HSE06 single point (12 atoms, 147 k-points): 73 s on 16 vCPUs (AMD EPYC).", "HSE06 single point, 3 runs (cell with vacuum): from 1.9 min (48 atoms, 6 k-points) to 4.4 min (72 atoms, 4 k-points) on 16 vCPUs (AMD EPYC), summing to 11 min.", "Together these used 17 vCPU-hours.", "These runs were for 5 cuts of its faces together."]}}